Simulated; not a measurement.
{"series": "The residual resistivity of NiAl (CsCl type) with defects, about 3 for each 100 of all the crystal's sites", "what_changes": "the defect", "about": "These values are gathered from the members' own records, and the series may have further members that aren't given here. A pair of members is compared in the methods that have both. The methods disagree on it if two put it in opposite orders, each by more than any stated margin, and it's otherwise too close to tell if one is within that margin. Signs are counted likewise. A percentage is null where the mean size is within the margin. Agreement between methods doesn't show that they're right.", "quantities": [{"quantity": "the residual resistivity, in µΩ·cm", "methods_and_checks": [{"for": ["Ag on sites of Al", "Al on sites of Ni", "Ar on sites of Al", "B on sites of Al", "C between the sites (begun at the place that a DFT search chose)", "Cl on sites of Ni", "F on sites of Ni", "Hf on sites of Al", "Ir on sites of Ni", "Mo on sites of Ni", "Nb on sites of Al", "Ni on sites of Al", "P on sites of Al", "Re on sites of Ni", "Rh on sites of Ni", "Ru on sites of Ni", "S on sites of Al", "Sb on sites of Al", "Ta on sites of Al", "Ti on sites of Al", "V on sites of Al", "W on sites of Al", "Zr on sites of Al", "vacancies on sites of Ni"], "about": "The Kubo–Greenwood formula on plane-wave DFT in VASP, with our own extrapolation from an added scattering rate η to none, in three random supercells of about 200 sites, with their atoms at rest after relaxations by a learned potential and then PBEsol. The cells' scatter leaves a value unsure by several per cent or more, in all the methods alike, so close members' order is unsure. We didn't calculate whether a crystal would hold so much disorder. We compared about 680 of our results with about 3 defects for each 100 sites, in PBEsol, with the dilute limit by another method and program, which they needn't match exactly. In hosts with ample carriers, about 530 defects with no spin gave a median of 0.99 times that limit, with four fifths between 0.78 and 1.22 times, and all between 0.3 and 2.5. Another 70 weak scatterers, whose limit is under 5 µΩ·cm, gave 0.8 to 2.3 times, and 34 that were run with spin 0.2 to 1.9. In semimetals and other hosts with few carriers, 46 gave 0.1 to 3.3 times. That leaves out the cases that we call unresolved and ten whose guests lay in another place, and no larger amount was compared. The functionals share these errors, so their spread is no bound on them. This method narrowly passed its lab check on crystals. r²SCAN (or PBEsol, for three with moments) was off by a factor of 1.32 on average, where our limit for passing is 1.35, against the measured residual resistivities of 21 crystals with 2 to 26% of vacancies or solutes. It gave 0.6 to 1.3 times the measured value, but 3.5 times for one nitride whose perfect crystal is unstable. It put in the right order all ten pairs that differ only in amount, and whose measured values differ by over 20%. None had interstitials or exchanged atoms, and none was of NiAl, TiN, Ru, Mo, Rh or Ir."}, {"for": ["C between the sites (begun at the place that a learned potential chose)", "H between the sites", "N between the sites", "O between the sites"], "about": "The Kubo–Greenwood formula on plane-wave DFT in VASP, with our own extrapolation from an added scattering rate η to none, in three random supercells of about 200 sites, with their atoms at rest after relaxations by a learned potential and then PBEsol. That potential alone chose the place between the sites. The cells' scatter leaves a value unsure by several per cent or more, in all the methods alike, so close members' order is unsure. We didn't calculate whether a crystal would hold so much disorder. We compared about 680 of our results with about 3 defects for each 100 sites, in PBEsol, with the dilute limit by another method and program, which they needn't match exactly. In hosts with ample carriers, about 530 defects with no spin gave a median of 0.99 times that limit, with four fifths between 0.78 and 1.22 times, and all between 0.3 and 2.5. Another 70 weak scatterers, whose limit is under 5 µΩ·cm, gave 0.8 to 2.3 times, and 34 that were run with spin 0.2 to 1.9. In semimetals and other hosts with few carriers, 46 gave 0.1 to 3.3 times. That leaves out the cases that we call unresolved and ten whose guests lay in another place, and no larger amount was compared. The functionals share these errors, so their spread is no bound on them. This method narrowly passed its lab check on crystals. r²SCAN (or PBEsol, for three with moments) was off by a factor of 1.32 on average, where our limit for passing is 1.35, against the measured residual resistivities of 21 crystals with 2 to 26% of vacancies or solutes. It gave 0.6 to 1.3 times the measured value, but 3.5 times for one nitride whose perfect crystal is unstable. It put in the right order all ten pairs that differ only in amount, and whose measured values differ by over 20%. None had interstitials or exchanged atoms, and none was of NiAl, TiN, Ru, Mo, Rh or Ir."}], "members": [{"member": "Ag on sites of Al", "r²SCAN": 5.6, "PBEsol": 5.6, "LDA": 5.5}, {"member": "Al on sites of Ni", "r²SCAN": 6.6, "PBEsol": 6.4, "LDA": 6.2}, {"member": "Ar on sites of Al", "note": "In the relaxation up to 3 of a cell's atoms on sites moved by over 0.6 Å, so many of its defects may have changed their form, and the name says only how they began.", "r²SCAN": 31.6, "PBEsol": 31.0, "LDA": 30.5}, {"member": "B on sites of Al", "note": "In the relaxation up to 6 of a cell's atoms on sites moved by over 0.6 Å, so many of its defects may have changed their form, and the name says only how they began.", "r²SCAN": 15.1, "PBEsol": 14.4, "LDA": 14.1}, {"member": "C between the sites (begun at the place that a DFT search chose)", "r²SCAN": 28.6, "PBEsol": 28.5, "LDA": 28.2}, {"member": "C between the sites (begun at the place that a learned potential chose)", "r²SCAN": 39.1, "PBEsol": 37.9, "LDA": 37.5}, {"member": "Cl on sites of Ni", "r²SCAN": 46.8, "PBEsol": 45.4, "LDA": 44.9}, {"member": "F on sites of Ni", "note": "In the relaxation up to 6 of a cell's atoms on sites moved by over 0.6 Å, so many of its defects may have changed their form, and the name says only how they began.", "r²SCAN": 30.8, "PBEsol": 29.2, "LDA": 28.7}, {"member": "H between the sites", "r²SCAN": 4.4, "PBEsol": 4.3, "LDA": 4.3}, {"member": "Hf on sites of Al", "r²SCAN": 19.3, "PBEsol": 20.4, "LDA": 21.0}, {"member": "Ir on sites of Ni", "r²SCAN": 11.5, "PBEsol": 10.7, "LDA": 10.4}, {"member": "Mo on sites of Ni", "r²SCAN": 34.2, "PBEsol": 35.4, "LDA": 35.7}, {"member": "N between the sites", "r²SCAN": 39.9, "PBEsol": 39.4, "LDA": 39.0}, {"member": "Nb on sites of Al", "note": "Its moments began parallel, and its electrons' spins never flip. Unaligned moments or spin–orbit coupling could raise the value. r²SCAN tends to overestimate metals' moments.", "PBEsol": 38.5, "r²SCAN": 36.3, "LDA": 38.9}, {"member": "Ni on sites of Al", "r²SCAN": 10.3, "PBEsol": 10.2, "LDA": 10.0}, {"member": "O between the sites", "note": "A relaxation stopped early, with forces of up to 0.38 eV/Å and pressures of up to 0.1 GPa.", "r²SCAN": 33.9, "PBEsol": 32.7, "LDA": 32.3}, {"member": "P on sites of Al", "r²SCAN": 7.2, "PBEsol": 7.2, "LDA": 7.3}, {"member": "Re on sites of Ni", "r²SCAN": 24.1, "PBEsol": 25.0, "LDA": 25.4}, {"member": "Rh on sites of Ni", "r²SCAN": 6.7, "PBEsol": 6.3, "LDA": 6.1}, {"member": "Ru on sites of Ni", "r²SCAN": 15.6, "PBEsol": 15.0, "LDA": 14.8}, {"member": "S on sites of Al", "r²SCAN": 22.5, "PBEsol": 22.3, "LDA": 22.2}, {"member": "Sb on sites of Al", "r²SCAN": 5.3, "PBEsol": 5.3, "LDA": 5.3}, {"member": "Ta on sites of Al", "PBEsol": 30.7, "r²SCAN": 29.6, "LDA": 31.4}, {"member": "Ti on sites of Al", "r²SCAN": 19.2, "PBEsol": 20.4, "LDA": 21.0}, {"member": "V on sites of Al", "note": "Its moments began parallel, and its electrons' spins never flip. Unaligned moments or spin–orbit coupling could raise the value. r²SCAN tends to overestimate metals' moments.", "PBEsol": 38.1, "r²SCAN": 33.3, "LDA": 39.3}, {"member": "W on sites of Al", "r²SCAN": 46.1, "PBEsol": 47.8, "LDA": 48.3}, {"member": "Zr on sites of Al", "r²SCAN": 24.5, "PBEsol": 25.3, "LDA": 25.7}, {"member": "vacancies on sites of Ni", "r²SCAN": 10.7, "PBEsol": 10.1, "LDA": 9.8}], "agreement": {"margin": 2.0, "all methods": {"on_each_member's_sign": {"agree": 28, "disagree": 0}, "on_each_pair's_order": {"agree": 335, "disagree": 0, "too_close_to_tell": 43}}, "PBEsol against r²SCAN": {"on_each_member's_sign": {"agree": 28, "disagree": 0}, "on_each_pair's_order": {"agree": 337, "disagree": 0, "too_close_to_tell": 41}, "mean_difference": 0.168, "mean_absolute_difference_as_percent_of_the_mean_size": 4.0, "mean_absolute_difference_in_changes_between_members_as_percent_of_their_mean_size": 8.9}, "LDA against r²SCAN": {"on_each_member's_sign": {"agree": 28, "disagree": 0}, "on_each_pair's_order": {"agree": 335, "disagree": 0, "too_close_to_tell": 43}, "mean_difference": 0.179, "mean_absolute_difference_as_percent_of_the_mean_size": 5.5, "mean_absolute_difference_in_changes_between_members_as_percent_of_their_mean_size": 11.9}}}]}